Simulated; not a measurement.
{"formula": "Zn2GeSiAs4", "space_group": "I-4", "property": "infrared spectrum", "method": {"name": "r²SCAN, from the harmonic vibrations at Γ and the Born charges", "program": "dft", "known_error": "In our tests of r²SCAN on 200 measured infrared and Raman lines of 41 crystals, half of the frequencies were within 1.6% and nine in ten within 7%, soft ones worst, but no intensity was compared with a measurement."}, "notes": ["By symmetry, the optical modes are 3A, seen in Raman spectra alone; and 6B + 6E, seen in both Raman and infrared spectra.", "The lines are at their harmonic, transverse frequencies. Stability away from Γ wasn't calculated. Only some are described one by one, mostly the strongest. Intensities are areas, averaged over directions and for a mole of the formula as it's written. A relative one has the largest as 100. Brackets give the direction of the field that is absorbed. Only the main shares of the kinetic energy are given. A line with no motion named may still stretch bonds."], "structure": {"cell": {"a": 5.64, "c": 11.06}, "sites": [["Zn", "2a", 0, 0, 0], ["Zn", "2c", 0, 0.5, 0.25], ["Ge", "2b", 0, 0, 0.5], ["Si", "2d", 0, 0.5, 0.75], ["As", "8g", 0.2431, 0.256, 0.6276]], "relaxed_in": "r²SCAN", "starting_structure": "a calculated one from the Open Quantum Materials Database"}, "values": {"infrared_active_lines": 12, "strongest_line_cm-1": 384, "its_intensity_km_per_mol": 423, "total_intensity_km_per_mol": 1304, "highest_polar_longitudinal_frequency_cm-1": 391, "lines": [{"frequency_cm-1": 78, "symmetry": "E (⊥ c)", "relative_intensity": 0, "raman_active": true, "kinetic_energy": "Zn 48%, As 44%"}, {"frequency_cm-1": 121, "symmetry": "E (⊥ c)", "relative_intensity": 2, "raman_active": true, "kinetic_energy": "As 54%, Zn 19%, Ge 19%"}, {"frequency_cm-1": 196, "symmetry": "E (⊥ c)", "relative_intensity": 26, "raman_active": true, "kinetic_energy": "Zn 63%, As 23%"}, {"frequency_cm-1": 231, "symmetry": "E (⊥ c)", "relative_intensity": 26, "raman_active": true, "kinetic_energy": "As 57%, Zn 43%"}, {"frequency_cm-1": 233, "symmetry": "B (∥ c)", "relative_intensity": 4, "raman_active": true, "kinetic_energy": "As 45%, Zn 41%"}, {"frequency_cm-1": 242, "symmetry": "B (∥ c)", "relative_intensity": 40, "raman_active": true, "kinetic_energy": "As 62%, Zn 37%"}, {"frequency_cm-1": 265, "symmetry": "E (⊥ c)", "relative_intensity": 52, "raman_active": true, "kinetic_energy": "Ge 50%, As 47%", "motion": "stretches Ge–As"}, {"frequency_cm-1": 267, "symmetry": "B (∥ c)", "relative_intensity": 14, "raman_active": true, "kinetic_energy": "As 51%, Ge 48%", "motion": "stretches Ge–As"}, {"frequency_cm-1": 382, "symmetry": "B (∥ c)", "relative_intensity": 44, "raman_active": true, "kinetic_energy": "Si 82%, As 17%", "motion": "stretches Si–As"}, {"frequency_cm-1": 384, "symmetry": "E (⊥ c)", "relative_intensity": 100, "raman_active": true, "kinetic_energy": "Si 81%, As 19%", "motion": "stretches Si–As"}], "all_absorbing_lines_cm-1": [78, 102, 112, 121, 196, 231, 233, 242, 265, 267, 382, 384], "their_relative_intensities": [0, 0, 0, 2, 26, 26, 4, 40, 52, 14, 44, 100]}, "ground_state": {"method": "r²SCAN", "program": "dft", "energy_above_hull_meV_per_atom": 0, "magnetic_order": "none"}, "notes_on_the_results": {"notes": ["The Born charges, as means over directions and each element's atoms, are 1.78 for Zn, 1.93 for Ge, 1.78 for Si and −1.82 for As.", "The remaining notes are on the crystal's structure and ground state.", "At its size, the gap in r²SCAN is typically 20 to 40% too narrow, by our tests, and can be under half the real one."]}, "run_times": {"this_property": ["r²SCAN DFPT Γ-point phonons, permittivity and Born charges with their ground state (8 atoms, 128 k-points, 960-point k-mesh for the field's response in a reduced basis): 14 min on 16 vCPUs (AMD EPYC)."]}}